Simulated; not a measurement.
{"formula": "CaIn2P2", "space_group": "R-3m", "property": "Seebeck coefficient against doping and temperature", "of": {"carriers": "holes"}, "method": {"name": "Boltzmann equation at a constant relaxation time, on HSE06's bands with spin–orbit coupling, as our own script fitted them to its levels and r²SCAN's", "program": "The DFT code and BoltzTraP2 26.3.1", "known_error": "In our tests on 16 doped crystals with gaps under 1 eV in r²SCAN, it missed 66 measured coefficients by 20 μV/K in the median, and nine in ten by under 70. Our checks add no k-points between the lines that a note describes, so a value can occasionally be off by several times what they show, above all where many bands cross near an edge, as in a supercell."}, "notes": ["Each mass is that of one parabolic band with as many holes and the same conductivity or Seebeck coefficient.", "The values without an axis are for grains of all orientations side by side.", "While one sign of carrier conducts, the coefficient depends on how the relaxation time changes with energy, and not on its length. The second set of values has scattering in proportion to the density of states, which in doped crystals missed measurements by more, nearly always falling short, and sometimes had the wrong sign.", "The highest power factor is sought among the dopings of 10¹⁷ to 10²¹ per cm³ that give the coefficient the carriers' own sign, and leave the Fermi level within 0.5 eV of the gap.", "Doping only moves the Fermi level in the static crystal's bands, which is crude at 10²¹ per cm³. Phonon drag and polarons are left out, and whether the crystal can be so doped or so heated isn't calculated."], "caution": "Some of these results are doubtful; see the notes after them.", "values": {"net_doping_per_cm3": [1e+18, 1e+19, 1e+20, 1e+21], "seebeck_coefficient_microvolt_per_K": {"300 K": [366, 179, 51, null], "600 K": [455, 261, 98, null], "900 K": [506, 312, 136, null]}, "seebeck_coefficient_with_scattering_by_density_of_states_microvolt_per_K": {"300 K": [323, 139, 28, null], "600 K": [407, 214, 59, null], "900 K": [456, 261, 88, null]}, "seebeck_coefficient_by_axis_microvolt_per_K": {"a": {"300 K": [382, 194, 61, null], "600 K": [476, 281, 114, null], "900 K": [526, 336, 156, null]}, "c": {"300 K": [363, 175, 48, null], "600 K": [449, 255, 92, null], "900 K": [500, 306, 129, null]}}, "conductivity_over_relaxation_time_1e18_per_ohm_m_s": {"300 K": [0.13, 1.2, 10, null], "600 K": [0.11, 1.1, 9.6, null], "900 K": [0.1, 1.0, 9.2, null]}, "conductivity_over_relaxation_time_by_axis_1e18_per_ohm_m_s": {"a": {"300 K": [0.034, 0.35, 3.7, null], "600 K": [0.035, 0.36, 3.6, null], "900 K": [0.036, 0.36, 3.6, null]}, "c": {"300 K": [0.31, 3.0, 23, null], "600 K": [0.27, 2.6, 22, null], "900 K": [0.24, 2.3, 20, null]}}, "undoped_seebeck_coefficient_microvolt_per_K": {"600 K": 66, "900 K": 47}, "undoped_seebeck_coefficient_with_scattering_by_density_of_states_microvolt_per_K": {"600 K": 436, "900 K": 391}, "undoped_seebeck_coefficient_by_axis_microvolt_per_K": {"a": {"600 K": -492, "900 K": -367}, "c": {"600 K": 394, "900 K": 322}}, "undoped_conductivity_over_relaxation_time_1e18_per_ohm_m_s": {"600 K": 0.0001, "900 K": 0.0072}, "undoped_conductivity_over_relaxation_time_by_axis_1e18_per_ohm_m_s": {"a": {"600 K": 5.6e-05, "900 K": 0.0043}, "c": {"600 K": 0.00019, "900 K": 0.013}}, "undoped_carriers_of_each_sign_per_cm3": {"600 K": 480000000000000.0, "900 K": 3.9e+16}, "fermi_level_below_the_valence_band_top_eV": {"300 K": [-0.05, 0.03, 0.19, null], "600 K": [-0.15, -0.02, 0.17, null], "900 K": [-0.27, -0.09, 0.15, null]}, "conductivity_mass_in_electron_masses": {"300 K": [0.22, 0.23, 0.28, null], "600 K": [0.25, 0.25, 0.29, null], "900 K": [0.27, 0.28, 0.31, null]}, "seebeck_mass_in_electron_masses": {"300 K": [0.37, 0.37, 0.37, null], "600 K": [0.37, 0.37, 0.38, null], "900 K": [0.37, 0.38, 0.38, null]}, "highest_power_factor_over_relaxation_time_1e10_W_per_m_K2_s": {"300 K": 4.0, "600 K": 10, "900 K": 17}, "doping_at_that_power_factor_per_cm3": {"300 K": 2e+19, "600 K": 4e+19, "900 K": 8e+19}, "seebeck_coefficient_at_that_power_factor_microvolt_per_K": {"300 K": 146, "600 K": 147, "900 K": 149}, "gap_of_these_bands_eV": 1.12}, "structure": {"cell": {"a": 4.037, "c": 26.088}, "sites": [["Ca", "3a", 0, 0, 0], ["In", "6c", 0, 0, 0.4468], ["P", "6c", 0, 0, 0.265]], "relaxed_in": "r²SCAN+rVV10", "starting_structure": "a calculated one from the Alexandria database"}, "ground_state": {"method": "r²SCAN+rVV10", "program": "dft", "energy_above_hull_meV_per_atom": 0, "magnetic_order": "none"}, "notes_on_the_results": {"notes": ["The bands are r²SCAN's, corrected by a fit to HSE06's own levels at 58 k-points. Near the edges the fit misses a point that is left out of it by about 4 meV, on average.", "The bands have a gap of 1.12 eV, against a gap of 0.84 eV in r²SCAN with spin–orbit coupling.", "Within 0.3 eV of their top, the valence bands have maxima at the zone-boundary point k = (0, 0, 1.5) (one valley). Here k is in the reciprocal axes of the conventional cell. Valleys with a barrier of under 15 meV between them count as one. Where two bands cross, the interpolation can make the crossing look like a valley.", "The sums count the calculated bands' states within 1.2 eV of the band edges, with BoltzTraP2's limit on the Fermi function's argument (fd._FD_XMAX) set to 60. For the second set, our script finds the mean squared velocity at each energy in bins of 0.005 meV, on up to eight randomly shifted k-meshes.", "BoltzTraP2 interpolated the bands from 1,473 k-points that symmetry leaves distinct, and misses further points near the edges by about 1 meV. The crystal's lattice planes lie up to 8.7 Å apart, so each k-point near a band edge was put on a line of 16 across the zone, at right angles to those planes. As a check, the sums were repeated with lines of half as many, and with a Fourier series that is smoother from one line to the next, each time with other random shifts. That changes the given tables of Seebeck coefficients and conductivities by 3% or less, with a coefficient's size taken as at least 86 μV/K and at most 500.", "The undoped values hang on the gap, and the coefficient above all on the assumption that electrons and holes have the same relaxation time. At 600 and 900 K they hold only for a perfect crystal, since a real one's defects can outnumber so few carriers. At 300 K so few carriers cross the gap that they aren't given.", "A null Seebeck coefficient at one doping is where the Fermi level would lie over 0.5 eV beyond the gap, which wasn't calculated.", "The remaining notes are on the crystal's structure and ground state.", "At its size, the gap in r²SCAN+rVV10 is typically 20 to 40% too narrow, by our tests, and can be under half the real one."]}, "run_times": {"this_property": ["r²SCAN single point, 2 runs (5 atoms): 5 s (392 k-points) and 7 s (100 k-points) on 4 vCPUs (AMD EPYC).", "r²SCAN single point with band energies, 2 runs (5 atoms, 242 k-points): 5 s (bands at 9 k-points) and 11 s (bands at 104 k-points) on 4 vCPUs (AMD EPYC).", "r²SCAN+SOC single point with band energies, 4 runs (5 atoms, 196 k-points): from 11 s (bands at 48 k-points) to 21 s (bands at 92 k-points) on 16 vCPUs (Intel Xeon), summing to 55 s.", "r²SCAN+SOC single point with band energies (5 atoms, 196 k-points, bands at 10 k-points): 14 s on 4 vCPUs (Intel Xeon).", "Gaussian-process model of a hybrid's correction to the bands, 3 runs: 1 to 2 s each on 4 vCPUs (AMD EPYC), summing to 4 s.", "HSE06+SOC single point with band energies, 2 runs (5 atoms, 50 k-points, light settings): 57 s (bands at 28 k-points) and 87 s (bands at 20 k-points) on 16 vCPUs (Intel Xeon).", "r²SCAN+SOC single point with band energies, 5 runs (5 atoms, 196 k-points): from 19 s to 42 s (both of those: bands at 248 k-points) on 16 vCPUs (Intel Xeon), summing to 2.7 min.", "BoltzTraP2, band interpolation and Boltzmann transport, 3 runs (5 atoms, 6 bands): from 14 s (749 irreducible k-points) to 24 s (1,473 irreducible k-points) on 4 vCPUs (AMD EPYC), summing to 58 s.", "BoltzTraP2, band interpolation and search for valleys (5 atoms, 6 bands, 240 irreducible k-points): 4 s on 4 vCPUs (AMD EPYC).", "Together these used 1.7 vCPU-hours."]}}